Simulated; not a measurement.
{"material": "Cu(001) on NbC(110) (rock salt structure)", "family": "metal films on conducting carbides and nitrides", "design": {"metal": "Cu(001)", "substrate": "NbC(110)"}, "interface": "Cu(001) on NbC(110) (rock salt structure)", "metal_structure": "fcc", "model": "A clean film on a clean face, at 0 K. It is strained to a common cell with at least six of its atoms to a layer, and never to a smaller one or a multiple of that, even where the two lattices match, so it usually meets the face at many different sites. The work of adhesion is the work to part them, or twice the metal's surface energy if that is less. The contact angle follows from it by the Young–Dupré equation.", "method": "r²SCAN+rVV10 with PAW at 450 eV, in the DFT code. The learned potential PET-MAD searched for the face's reconstruction and the film's placing, and DFT relaxed the lowest that it found, with the ceramic's lower half held and the film's outer layers rigid. There is no dipole correction. Each material's crystal and surface energy, and an insulator's band edges, were calculated once beforehand, and aren't among this design's timed runs.", "check_against_measurements": {"summary": "The work of adhesion was compared with published wetting, mostly read at second hand (Samsonov 1980, Xiao 1996, Nicholas 1998, Frage 2002, and others). Nearly all is of liquid drops, whose works were divided by 0.78, the median ratio of the liquids' measured tensions to the calculated surface energies. Only six pairs on these crystals were scored, too few for a verdict. Changes between Ag, Cu, Co and Ni on TiN were 0.89 J/m² off, against 1.68 for predicting none. The one change of substrate was 2.7 J/m² off, against a single doubtful angle for Co on ZrN, so the least change is supported only for a change of metal. On TiN and TiC, Ag, Cu, Co and Sn came out 0.5 to 1.2 J/m² too high. Pairs that reacted in the laboratory or were disputed were left out, though some are allowed here, such as Co on TiC. The angle was not scored, and the height is unchecked. Those six are all on the rock salt structure. Two that were found later, Cu on Mo₂C and Ag on Ti₂SnC, were missed by 0.1 and 0.2 J/m². The second was calculated to wet fully, so its value is just twice silver's surface energy. The other structures are unchecked, as are films of Sb, Bi and compounds.", "properties": {"work of adhesion": {"bar": "missed, with an error in a change of 1.30 J/m² where at most 0.45 was allowed, on 4 independent changes where 8 were needed", "least_change_taken_as_resolved": "1.5 J/m²"}}}, "work_of_adhesion_J_per_m2": 3.41, "work_to_part_J_per_m2": 3.41, "work_to_part_before_sides_relax_J_per_m2": 3.81, "work_to_part_by_PET_MAD_J_per_m2": 3.0, "contact_angle_degrees": 46, "metal_surface_energy_J_per_m2": 2.02, "ceramic_surface_energy_mean_of_both_faces_J_per_m2": 3.48, "first_layer_above_highest_ceramic_atom_angstrom": 1.84, "first_layer_to_nearest_ceramic_atom": {"Cu–Nb": {"least_angstrom": 2.53, "mean_angstrom": 2.67}, "Cu–C": {"least_angstrom": 2.01, "mean_angstrom": 2.44}}, "area_angstrom2": 56.6, "film_principal_strains": [0.0262, -0.0325], "angle_as_laid_between_film_shortest_in_plane_bond_and_face_shortest_repeat_degrees": 11.4, "k_mesh": [5, 3, 1], "structure_relaxed_by_PET_MAD": {"cell_angstrom": [[3.165, 4.475, 0.0], [-9.494, 4.475, 0.0], [0.0, 0.0, 26.354]], "elements": ["Nb", "Nb", "Nb", "Nb", "C", "C", "C", "C", "Nb", "Nb", "Nb", "Nb", "C", "C", "C", "C", "Nb", "Nb", "Nb", "Nb", "C", "C", "C", "C", "Nb", "Nb", "Nb", "Nb", "C", "C", "C", "C", "Nb", "Nb", "Nb", "Nb", "C", "C", "C", "C", "Nb", "Nb", "Nb", "Nb", "C", "C", "C", "C", "Cu", "Cu", "Cu", "Cu", "Cu", "Cu", "Cu", "Cu", "Cu", "Cu", "Cu", "Cu", "Cu", "Cu", "Cu", "Cu", "Cu", "Cu", "Cu", "Cu", "Cu", "Cu", "Cu", "Cu", "Cu", "Cu", "Cu", "Cu", "Cu", "Cu", "Cu", "Cu", "Cu", "Cu", "Cu", "Cu"], "positions_angstrom": [[-4.747, 6.713, 5.678], [-4.747, 2.238, 5.678], [1.582, 2.238, 5.678], [-1.582, 2.238, 5.678], [-4.747, 4.476, 5.5], [-1.582, 4.476, 5.5], [-7.911, 4.476, 5.5], [1.582, 4.476, 5.5], [-6.329, 4.476, 6.98], [-3.165, 4.476, 6.98], [-0.0, 0.0, 6.98], [-0.0, 4.476, 6.98], [-6.329, 6.713, 7.043], [-3.164, 6.713, 7.043], [0.0, 2.238, 7.043], [-3.164, 2.238, 7.043], [-4.747, 6.713, 8.652], [-4.747, 2.238, 8.652], [1.582, 2.238, 8.652], [-1.582, 2.238, 8.652], [-4.747, 4.475, 8.652], [-1.582, 4.475, 8.652], [-7.911, 4.475, 8.652], [1.582, 4.475, 8.652], [-6.329, 4.48, 10.234], [-3.162, 4.472, 10.227], [-0.004, 0.01, 10.227], [-0.001, 4.479, 10.224], [-6.332, 6.716, 10.239], [-3.163, 6.711, 10.239], [0.006, 2.24, 10.243], [-3.171, 2.236, 10.244], [-4.751, 6.716, 11.845], [-4.754, 2.229, 11.894], [1.581, 2.251, 11.896], [-1.585, 2.24, 11.876], [-4.769, 4.471, 11.838], [-1.6, 4.472, 11.857], [-7.891, 4.481, 11.838], [1.597, 4.479, 11.857], [-6.33, 4.48, 13.284], [-3.218, 4.479, 13.247], [0.05, 0.002, 13.245], [-0.002, 4.479, 13.236], [-6.344, 6.733, 13.445], [-3.155, 6.691, 13.44], [-0.027, 2.255, 13.511], [-3.142, 2.217, 13.503], [-4.465, 9.165, 15.56], [-4.745, 6.726, 14.741], [-1.853, 8.769, 15.562], [-6.933, 9.739, 15.556], [-7.179, 7.168, 15.248], [-9.347, 10.325, 15.427], [-6.458, 12.094, 15.435], [-11.791, 10.768, 15.236], [-8.87, 12.686, 15.567], [-2.935, 10.238, 17.212], [-3.377, 7.71, 17.216], [-3.622, 5.29, 17.248], [-5.4, 10.712, 17.271], [-5.855, 8.186, 17.253], [-7.903, 11.209, 17.324], [-8.29, 8.698, 17.234], [-10.406, 11.708, 17.269], [-10.679, 9.254, 17.237], [-4.388, 9.224, 19.073], [-4.739, 6.737, 19.073], [-1.926, 8.726, 19.073], [-6.849, 9.721, 19.073], [-7.201, 7.234, 19.073], [-9.31, 10.218, 19.073], [-6.497, 12.207, 19.073], [-11.772, 10.715, 19.073], [-8.959, 12.704, 19.073], [-2.981, 10.218, 20.854], [-3.333, 7.732, 20.854], [-3.684, 5.246, 20.854], [-5.442, 10.715, 20.854], [-5.794, 8.229, 20.854], [-7.904, 11.213, 20.854], [-8.255, 8.726, 20.854], [-10.365, 11.71, 20.854], [-10.717, 9.224, 20.854]]}, "structure_relaxed_by_DFT": {"cell_angstrom": [[3.165, 4.475, 0.0], [-9.494, 4.475, 0.0], [0.0, 0.0, 26.354]], "elements": ["Nb", "Nb", "Nb", "Nb", "C", "C", "C", "C", "Nb", "Nb", "Nb", "Nb", "C", "C", "C", "C", "Nb", "Nb", "Nb", "Nb", "C", "C", "C", "C", "Nb", "Nb", "Nb", "Nb", "C", "C", "C", "C", "Nb", "Nb", "Nb", "Nb", "C", "C", "C", "C", "Nb", "Nb", "Nb", "Nb", "C", "C", "C", "C", "Cu", "Cu", "Cu", "Cu", "Cu", "Cu", "Cu", "Cu", "Cu", "Cu", "Cu", "Cu", "Cu", "Cu", "Cu", "Cu", "Cu", "Cu", "Cu", "Cu", "Cu", "Cu", "Cu", "Cu", "Cu", "Cu", "Cu", "Cu", "Cu", "Cu", "Cu", "Cu", "Cu", "Cu", "Cu", "Cu"], "positions_angstrom": [[-4.747, 6.713, 5.678], [-4.747, 2.238, 5.678], [1.582, 2.238, 5.678], [-1.582, 2.238, 5.678], [-4.747, 4.476, 5.5], [-1.582, 4.476, 5.5], [-7.911, 4.476, 5.5], [1.582, 4.476, 5.5], [-6.329, 4.476, 6.98], [-3.165, 4.476, 6.98], [-0.0, 0.0, 6.98], [-0.0, 4.476, 6.98], [-6.329, 6.713, 7.043], [-3.164, 6.713, 7.043], [0.0, 2.238, 7.043], [-3.164, 2.238, 7.043], [-4.747, 6.713, 8.652], [-4.747, 2.238, 8.652], [1.582, 2.238, 8.652], [-1.582, 2.238, 8.652], [-4.747, 4.475, 8.652], [-1.582, 4.475, 8.652], [-7.911, 4.475, 8.652], [1.582, 4.475, 8.652], [-6.328, 4.482, 10.255], [-3.162, 4.473, 10.252], [-0.002, 0.014, 10.251], [0.0, 4.48, 10.248], [-6.331, 6.72, 10.232], [-3.164, 6.717, 10.231], [0.005, 2.245, 10.239], [-3.169, 2.24, 10.239], [-4.747, 6.713, 11.858], [-4.758, 2.226, 11.875], [1.595, 2.251, 11.876], [-1.581, 2.238, 11.853], [-4.763, 4.469, 11.824], [-1.596, 4.472, 11.832], [-7.893, 4.483, 11.823], [1.596, 4.481, 11.831], [-6.328, 4.475, 13.265], [-3.205, 4.457, 13.237], [0.042, 0.02, 13.234], [-0.0, 4.477, 13.212], [-6.329, 6.739, 13.43], [-3.165, 6.692, 13.426], [-0.022, 2.257, 13.51], [-3.145, 2.218, 13.496], [-4.486, 9.172, 15.534], [-4.745, 6.726, 14.746], [-1.83, 8.765, 15.536], [-6.97, 9.714, 15.554], [-7.153, 7.151, 15.218], [-9.37, 10.36, 15.386], [-6.441, 12.066, 15.398], [-11.826, 10.789, 15.21], [-8.836, 12.714, 15.569], [-2.937, 10.235, 17.161], [-3.378, 7.707, 17.16], [-3.622, 5.297, 17.207], [-5.408, 10.704, 17.23], [-5.857, 8.172, 17.204], [-7.904, 11.208, 17.276], [-8.297, 8.682, 17.197], [-10.4, 11.712, 17.229], [-10.668, 9.264, 17.202], [-4.387, 9.22, 19.009], [-4.739, 6.734, 19.009], [-1.926, 8.723, 19.009], [-6.848, 9.717, 19.009], [-7.2, 7.231, 19.009], [-9.31, 10.215, 19.009], [-6.497, 12.204, 19.009], [-11.771, 10.712, 19.009], [-8.958, 12.701, 19.009], [-2.98, 10.215, 20.79], [-3.332, 7.728, 20.79], [-3.684, 5.242, 20.79], [-5.442, 10.712, 20.79], [-5.793, 8.226, 20.79], [-7.903, 11.209, 20.79], [-8.255, 8.723, 20.79], [-10.364, 11.706, 20.79], [-10.716, 9.22, 20.79]]}, "run_times": ["search of a film's placings with PET-MAD (84 atoms): 49 s on 16 vCPUs (Intel Xeon).", "r²SCAN+rVV10 relaxation of a slab, 5 runs (36 to 84 atoms): 35 to 314 s each on 16 vCPUs (AMD EPYC)."]}